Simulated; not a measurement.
{"material": "ZrMo2", "structure_type": "space group Fd-3m", "space_group": "Fd-3m (227)", "method": "Plane-wave PAW DFT, on a perfect, fully ordered crystal. r²SCAN, PBEsol and RPBE each relaxed it at 0 K within its space group, and searched its primitive cell for a lower electronic or magnetic state. Each keeps its own lattice. The main method is r²SCAN, whose lattice and moments any further method takes, with no such search. Spin–orbit coupling is left out unless it's named. The linearised Boltzmann equation was solved with harmonic phonons and their couplings from density-functional perturbation theory. It leaves out thermal expansion, anharmonicity, defects, and scattering by other electrons or by spins. A mean resistivity is that of the mean conductivity. A mean free path is the Fermi surface's ρλ over the resistivity, unless it's weighted by the current.", "lab_check": "This method missed its lab check. At room temperature the main method differed from the measured phonon-limited resistivities of 10 compounds by a factor of 1.6 on average (7 too low). Studies of one compound can differ by 70%. It differed from 16 less certain values, most of which include defects' resistance, by a factor of 1.9 on average (15 too low).", "conventional_cell_by_method": {"r²SCAN": {"a_A": 7.5942}, "PBEsol": {"a_A": 7.532}, "RPBE": {"a_A": 7.6501}}, "primitive_cell_in_r²SCAN": {"vectors_A": [[0.0, 3.7971, 3.7971], [3.7971, 0.0, 3.7971], [3.7971, 3.7971, 0.0]], "fractional_sites": [["Zr", 0.75, 0.75, 0.75], ["Zr", 0.5, 0.5, 0.5], ["Mo", 0.125, 0.125, 0.125], ["Mo", 0.125, 0.125, 0.625], ["Mo", 0.125, 0.625, 0.125], ["Mo", 0.625, 0.125, 0.125]]}, "by_method": {"r²SCAN": {"resistivity_uohm_cm": {"295 K": 12.9, "373 K": 16.6, "673 K": 31.1}, "at_295_K": {"mean_free_path_nm": 9.33, "current_weighted_mean_free_path_nm": 10.2}, "on_the_0_K_Fermi_surface": {"electron_phonon_coupling": 0.291, "transport_coupling": 0.301, "log_mean_phonon_meV": 18.8, "squared_plasma_energy_eV2": 26.0}}, "PBEsol": {"resistivity_uohm_cm": {"295 K": 12.5, "373 K": 16.2, "673 K": 30.4}, "at_295_K": {"mean_free_path_nm": 9.13, "current_weighted_mean_free_path_nm": 9.91}, "on_the_0_K_Fermi_surface": {"electron_phonon_coupling": 0.29, "transport_coupling": 0.296, "log_mean_phonon_meV": 18.7, "squared_plasma_energy_eV2": 26.3}}, "RPBE": {"resistivity_uohm_cm": {"295 K": 13.5, "373 K": 17.5, "673 K": 32.8}, "at_295_K": {"mean_free_path_nm": 8.93, "current_weighted_mean_free_path_nm": 9.74}, "on_the_0_K_Fermi_surface": {"electron_phonon_coupling": 0.282, "transport_coupling": 0.29, "log_mean_phonon_meV": 18.2, "squared_plasma_energy_eV2": 23.9}}, "r²SCAN with spin–orbit coupling": {"resistivity_uohm_cm": {"295 K": 12.9, "373 K": 16.7, "673 K": 31.2}, "at_295_K": {"mean_free_path_nm": 9.32, "current_weighted_mean_free_path_nm": 10.2}, "on_the_0_K_Fermi_surface": {"electron_phonon_coupling": 0.29, "transport_coupling": 0.301, "log_mean_phonon_meV": 18.9, "squared_plasma_energy_eV2": 25.8}}}, "mean_resistivity_at_295_K": {"range_across_methods_as_percent_of_their_mean": 7.9, "over_copper's_in_the_same_functional": {"r²SCAN": 7.76, "PBEsol": 7.72, "RPBE": 7.26, "r²SCAN with spin–orbit coupling": 7.78}}, "convergence_in_r²SCAN_at_295_K": {"meshes": {"electrons": [12, 12, 12], "phonons": [3, 3, 3], "scattering": [12, 12, 12]}, "compared_with": "only a scattering mesh of half the divisions", "largest_change_of_the_resistivity_along_an_axis_percent": 0.2}, "run_times": ["r²SCAN relaxation of the crystal, with a search for lower electronic states, in the DFT code (6 atoms): 35 s on 32 vCPUs (AMD EPYC).", "PBEsol relaxation of the crystal, with a search for lower electronic states, in the DFT code (6 atoms): 19 s on 32 vCPUs (AMD EPYC).", "RPBE relaxation of the crystal, with a search for lower electronic states, in the DFT code (6 atoms): 20 s on 32 vCPUs (AMD EPYC).", "r²SCAN phonons and phonon-limited resistivity, in the DFT code, 2 runs (6 atoms): 40 to 42 s each on one H100.", "PBEsol phonons and phonon-limited resistivity, in the DFT code, 2 runs (6 atoms): 39 to 42 s each on one H100.", "RPBE phonons and phonon-limited resistivity, in the DFT code, 2 runs (6 atoms): 36 to 38 s each on one H100.", "r²SCAN with spin–orbit coupling phonons and phonon-limited resistivity, in the DFT code, 2 runs (6 atoms): 97 to 99 s each on one H100."]}